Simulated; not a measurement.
{"formula": "Sr6PdBi2", "space_group": "P-62m", "property": "relaxed structure and formation energy", "method": {"name": "r²SCAN+rVV10", "program": "our DFT code", "known_error": "On compounds with a large volume per atom in our tests, it missed measured formation enthalpies by 0.06 eV per atom and volumes by 1.7% on average. Its competing phases and elements may have used any of our builds. Put on one zero, their energies agreed within 0.13 meV per atom in nine of ten, but about one magnetic run in fifty ended in another state."}, "notes": ["A learned potential took the relaxation's first steps, and DFT finished it. No distortion of lower symmetry was looked for, except any that an order of spins or orbitals brings, so the crystal may be unstable against one.", "The hull is built from a list of measured and predicted phases of these elements, in the same method. Most of those were relaxed by a learned potential and then loosely by DFT, which in a few left the potential's cell as it was.", "In our tests the cohesive energies of 22 transition metals missed by 0.4 eV per atom on average, and a compound carries its elements' errors in proportion.", "Without spin–orbit coupling, which lowers free atoms of Tl, Pb, Bi and Po, the cohesive energy is too high.", "The states at the Fermi level are averaged over about 0.1 eV.", "A label such as Sr1 counts that element's sites, in the structure's order.", "The formation energy is relative to fcc Sr (ferromagnetic in r²SCAN+rVV10, unlike the real metal; the moments lower that metal by about 8 meV per Sr atom), fcc Pd (ferromagnetic in r²SCAN+rVV10, unlike the real metal; the moments lower that metal by about 10 meV per Pd atom) and rhombohedral Bi.", "Our list of phases has no other structure of this formula, so none was compared."], "caution": "Some of these results are doubtful; see the notes after them.", "structure": {"cell": {"a": 8.901, "c": 4.808}, "sites": [["Sr", "3f", 0.4103, 0, 0], ["Sr", "3g", 0.7549, 0, 0.5], ["Pd", "1a", 0, 0, 0], ["Bi", "2d", "1/3", "2/3", 0.5]], "relaxed_in": "r²SCAN+rVV10", "before_relaxation": {"source": "a calculated one from the Alexandria database", "space_group": "P-62m", "cell": {"a": 9.023, "c": 4.838}, "sites": [["Sr", "3f", 0.4089, 0, 0], ["Sr", "3g", 0.7554, 0, 0.5], ["Pd", "1a", 0, 0, 0], ["Bi", "2d", "1/3", "2/3", 0.5]]}}, "values": {"formation_energy_eV_per_atom": -0.721, "energy_above_hull_meV_per_atom": 78, "cohesive_energy_eV_per_atom": 3.08, "band_gap_eV": 0.0, "states_at_fermi_level_per_eV_per_atom": 0.4, "unenhanced_sommerfeld_coefficient_mJ_per_K2_per_mol_of_atoms": 0.95, "density_g_per_cm3": 5.29, "volume_Å3_per_atom": 36.66, "magnetic_order": "ferromagnetic", "kind_of_order_is_decided_in_this_method": false, "net_moment_μB_per_formula_unit": 0.65, "formation_energy_with_spin_orbit_eV_per_atom": -0.707, "band_gap_with_spin_orbit_eV": 0.0, "states_at_fermi_level_with_spin_orbit_per_eV_per_atom": 0.38, "dimensions_of_bonding": 3, "is_polar": false, "nearest_neighbours_Å": {"Sr–Pd": 3.25, "Sr–Bi": 3.43}, "neighbours": {"Sr1": "4 Bi at 3.61 Å, 1 Pd at 3.65 Å and 6 Sr (2 at 3.90 and 4 at 3.99 Å)", "Sr2": "2 Pd at 3.25 Å, 2 Bi at 3.43 Å and 8 Sr (2 at 3.78, 2 at 3.90 and 4 at 3.99 Å)", "Pd": "9 Sr (6 at 3.25 and 3 at 3.65 Å) [tricapped trigonal prism]", "Bi": "9 Sr (3 at 3.43 and 6 at 3.61 Å)"}, "lowest_mixture_of_other_formulas": [{"formula": "Sr5Bi3", "space_group": "P6_3/mcm", "share_of_atoms": 0.593, "formation_energy_eV_per_atom": -1.096, "structure_is_from": "the Materials Project"}, {"formula": "Sr7Pd3", "space_group": "Pnma", "share_of_atoms": 0.337, "formation_energy_eV_per_atom": -0.401, "structure_is_by_analogy": true}, {"formula": "Sr6Pd", "space_group": "Pnma", "share_of_atoms": 0.071, "formation_energy_eV_per_atom": -0.204, "structure_is_from": "Alexandria"}], "energy_above_that_mixture_meV_per_atom": 78}, "notes_on_the_results": {"notes": ["The values with spin–orbit coupling rest on a further run, with no atom moved and the spins started along c. All the others leave it out. In our tests on six compounds, our DFT code and VASP differed by 0.01 eV per atom on average in the coupling's effect on the formation energy. The coupling's change in the states at the Fermi level is only rough, above all near a band's edge, since its tetrahedra aren't corrected for the bands' curvature.", "The magnetic order is undecided, since a rougher run with opposed spins, which are slight within the atomic spheres, ended near or below parallel spins and wasn't followed up. DFT often gives a metal weak moments that the real one lacks, so this one's may not be real."]}, "run_times": {"relaxation_and_ground_state": ["The learned potential PET-MAD, first guess at the structure, which DFT may not use (9 atoms): 11 s on 4 vCPUs (AMD EPYC).", "Our DFT code, r²SCAN+rVV10 single point, 4 runs (9 atoms): from 18 s (128 k-points, light settings) to 37 s (128 k-points, spin-polarised, light settings) on 4 vCPUs, summing to 1.8 min.", "Our DFT code, r²SCAN+rVV10 single point, 5 runs (spin-polarised, light settings): from 15 s (9 atoms, 128 k-points) to 3.0 min (18 atoms, 4×4×4 k-mesh) on 16 vCPUs, summing to 6.1 min.", "Our DFT code, r²SCAN+rVV10 relaxation, 3 runs (9 atoms): from 11 s (360 k-points, 4 steps) to 35 s (200 k-points, spin-polarised, 5 steps) on 16 vCPUs (AMD EPYC), summing to 61 s.", "Our DFT code, r²SCAN+rVV10 single point with band energies (9 atoms, 360 k-points, bands at 88 k-points, spin-polarised): 46 s on 16 vCPUs (Intel Xeon).", "Our DFT code, r²SCAN+rVV10 single point with density of states (9 atoms, 96 k-points, 768-point k-mesh for the density of states, spin-polarised): 27 s on 16 vCPUs (Intel Xeon).", "Our DFT code, r²SCAN+rVV10+SOC single point with density of states (9 atoms, 96 k-points, 768-point k-mesh for the density of states): 56 s on 16 vCPUs (AMD EPYC).", "Together these used 2.6 vCPU-hours."]}}